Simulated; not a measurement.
{"formula": "CdI", "space_group": "P-3m1", "property": "relaxed structure and formation energy", "method": {"name": "r²SCAN+rVV10", "program": "our DFT code", "known_error": "On layered crystals in our tests, it missed measured formation enthalpies by 0.08 eV per atom and volumes by 1.9% on average. Its competing phases and elements may have used any of our builds. Put on one zero, their energies agreed within 0.13 meV per atom in nine of ten, but about one magnetic run in fifty ended in another state."}, "notes": ["The values with spin–orbit coupling rest on a further run, with no atom moved. All the others leave it out. In our tests on six compounds, our DFT code and VASP differed by 0.01 eV per atom on average in the coupling's effect on the formation energy.", "The hull is built from a list of measured and predicted phases of these elements, in the same method. Most of those were relaxed by a learned potential and then loosely by DFT, which in a few left the potential's cell as it was.", "The formation energy is relative to hcp Cd and solid I₂.", "The gap of a halide in r²SCAN+rVV10 is typically 25 to 35% too narrow, by our tests.", "With spin–orbit coupling a gap in r²SCAN+rVV10 is usually too narrow, so it needn't be nearer the real one than the gap without."], "values": {"formation_energy_eV_per_atom": -0.476, "energy_above_hull_meV_per_atom": 57, "cohesive_energy_eV_per_atom": 1.87, "band_gap_eV": 2.17, "gap_is_direct": true, "least_direct_gap_eV": 2.17, "density_g_per_cm3": 5.36, "volume_Å3_per_atom": 37.06, "magnetic_order": "none", "formation_energy_with_spin_orbit_eV_per_atom": -0.463, "band_gap_with_spin_orbit_eV": 2.05, "least_direct_gap_with_spin_orbit_eV": 2.05, "dimensions_of_bonding": 2, "is_polar": false, "nearest_neighbours_Å": {"Cd–Cd": 2.66, "Cd–I": 2.96}, "neighbours": {"Cd": "1 Cd at 2.66 Å and 3 I at 2.96 Å [CdI₃, with angles of 92°]", "I": "3 Cd at 2.96 Å"}, "lowest_mixture_of_other_formulas": [{"formula": "CdI2", "space_group": "P6_3mc", "share_of_atoms": 0.75, "formation_energy_eV_per_atom": -0.71, "structure_is_from": "the Materials Project"}, {"formula": "Cd", "share_of_atoms": 0.25}], "energy_above_that_mixture_meV_per_atom": 57}, "structure": {"cell": {"a": 4.26, "c": 9.432}, "sites": [["Cd", "2c", 0, 0, 0.1408], ["I", "2d", "1/3", "2/3", 0.3162]], "relaxed_in": "r²SCAN+rVV10", "before_relaxation": {"source": "a calculated one from the Alexandria database", "space_group": "C2/m", "cell": {"a": 7.622, "b": 4.402, "c": 9.876, "beta": 93.65}, "sites": [["Cd", "4i", 0.0119, 0, 0.1369], ["I", "4i", 0.3081, 0, 0.6987]]}}, "notes_on_the_results": {"notes": ["DFT reaches this structure both by itself and after a learned potential has taken the relaxation's first steps. No distortion of lower symmetry was looked for, except any that an order of spins or orbitals brings, so the crystal may be unstable against one.", "The crystal's relaxation began in space group C2/m with 4 atoms in the primitive cell, and ended within 0.03 Å of the higher symmetry of space group P-3m1.", "Through its 3 I, Cd shares corners with 6 Cd (Cd–I–Cd 92°).", "The strongest bonds, judged by their lengths, form layers, and the shortest contact between those is I–I at 4.25 Å.", "Another structure of this formula, one built by analogy with a form of HgI, in space group I4/mmm, lies 18 meV per atom above the crystal.", "No moments survive from a start with parallel spins.", "The band gap is direct, at A."]}, "run_times": {"relaxation_and_ground_state": ["The learned potential PET-MAD, first guess at the structure, which DFT may not use (4 atoms): 13 s on 4 vCPUs (Intel Xeon).", "Our DFT code, r²SCAN+rVV10 single point, 3 runs (4 atoms): from 8 s (50 k-points) to 14 s (72 k-points, spin-polarised) on 4 vCPUs (Intel Xeon), summing to 34 s.", "Our DFT code, r²SCAN+rVV10 relaxation, 4 runs (4 atoms): from 19 s (42 k-points, 5 steps) to 25 s (64 k-points, 5 steps) on 4 vCPUs (Intel Xeon), summing to 87 s.", "Our DFT code, r²SCAN+rVV10 relaxation (4 atoms, 240 k-points, 6 steps): 9 s on 16 vCPUs (AMD EPYC).", "Our DFT code, r²SCAN+rVV10 single point with band energies, 2 runs (4 atoms, 64 k-points): 10 s (bands at 127 k-points) and 12 s (bands at 47 k-points) on 4 vCPUs.", "Our DFT code, r²SCAN+rVV10+SOC single point with band energies (4 atoms, 50 k-points, bands at 9 k-points): 20 s on 4 vCPUs (Intel Xeon).", "Our DFT code, r²SCAN+rVV10+SOC single point with band energies (4 atoms, 50 k-points, with a search for the band edges over many further k-points): 5 s on 16 vCPUs (AMD EPYC).", "Together these used 15 vCPU-minutes."]}}